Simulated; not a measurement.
{"formula": "MgTa4Ru5", "space_group": "P4/mmm", "property": "relaxed structure and formation energy", "method": {"name": "r²SCAN", "program": "dft", "known_error": "On alloys and other crystals with few anions or none in our tests, it missed measured formation enthalpies by 0.05 eV per atom and volumes by 1.5% on average. Its competing phases and elements may have used any of our builds. Put on one zero, their energies agreed within 0.13 meV per atom in nine of ten, but about one magnetic run in fifty ended in another state."}, "notes": ["A learned potential took the relaxation's first steps, and DFT finished it. No distortion of lower symmetry was looked for, except any that an order of spins or orbitals brings, so the crystal may be unstable against one.", "The values with spin–orbit coupling rest on a further run, with no atom moved and the spins started along c. All the others leave it out.", "The hull is built from a list of measured and predicted phases of these elements, in the same method. Most of those were relaxed by a learned potential and then loosely by DFT, which in a few left the potential's cell as it was.", "In our tests the cohesive energies of 22 transition metals missed by 0.4 eV per atom on average, and a compound carries its elements' errors in proportion.", "The states at the Fermi level are averaged over about 0.1 eV.", "A label such as Ta1 counts that element's sites, in the structure's order.", "The formation energy is relative to hcp Mg, bcc Ta and hcp Ru.", "Our list of phases has no other structure of this formula, so none was compared.", "The magnetic orders were compared without spin–orbit coupling, which is strong on Ru, and can change which is lowest."], "caution": "Some of these results are doubtful; see the notes after them.", "values": {"formation_energy_eV_per_atom": -0.419, "energy_above_hull_meV_per_atom": 55, "cohesive_energy_eV_per_atom": 6.92, "band_gap_eV": 0.0, "states_at_fermi_level_per_eV_per_atom": 0.6, "unenhanced_sommerfeld_coefficient_mJ_per_K2_per_mol_of_atoms": 1.4, "density_g_per_cm3": 13.29, "volume_Å3_per_atom": 15.66, "magnetic_order": "ferromagnetic", "kind_of_order_is_decided_in_this_method": false, "net_moment_μB_per_formula_unit": 1.03, "formation_energy_with_spin_orbit_eV_per_atom": -0.427, "band_gap_with_spin_orbit_eV": 0.0, "states_at_fermi_level_with_spin_orbit_per_eV_per_atom": 0.6, "dimensions_of_bonding": 3, "is_polar": false, "nearest_neighbours_Å": {"Ta–Ru": 2.62, "Mg–Ru": 2.8}, "neighbours": {"Mg": "8 Ru at 2.80 Å, 2 Ta at 3.05 Å and 4 Mg at 3.16 Å", "Ta1": "8 Ru (4 at 2.62 and 4 at 2.78 Å), 1 Mg at 3.05 Å and 5 Ta (4 at 3.16 and 1 at 3.20 Å)", "Ta2": "8 Ru (4 at 2.72 and 4 at 2.73 Å) and 6 Ta (1 at 3.13, 4 at 3.16 and 1 at 3.20 Å)", "Ru1": "8 Ta at 2.73 Å and 6 Ru (2 at 3.12 and 4 at 3.16 Å)", "Ru2": "4 Ta at 2.62 Å, 4 Mg at 2.80 Å and 5 Ru (1 at 3.03 and 4 at 3.16 Å)", "Ru3": "8 Ta (4 at 2.72 and 4 at 2.78 Å) and 6 Ru (1 at 3.03, 1 at 3.12 and 4 at 3.16 Å)"}, "lowest_mixture_of_other_formulas": [{"formula": "MgTa3Ru4", "space_group": "I4/mmm", "share_of_atoms": 0.8, "formation_energy_eV_per_atom": -0.485, "structure_is_by_analogy": true}, {"formula": "TaRu", "space_group": "P2/m", "share_of_atoms": 0.2, "formation_energy_eV_per_atom": -0.429, "structure_is_from": "our own calculations"}], "energy_above_that_mixture_meV_per_atom": 55}, "structure": {"cell": {"a": 3.163, "c": 15.653}, "sites": [["Mg", "1a", 0, 0, 0], ["Ta", "2g", 0, 0, 0.1952], ["Ta", "2g", 0, 0, 0.3999], ["Ru", "1d", 0.5, 0.5, 0.5], ["Ru", "2h", 0.5, 0.5, 0.1075], ["Ru", "2h", 0.5, 0.5, 0.3008]], "relaxed_in": "r²SCAN", "before_relaxation": {"source": "a calculated one from the Open Quantum Materials Database", "space_group": "P4/mmm", "cell": {"a": 3.183, "c": 15.704}, "sites": [["Mg", "1a", 0, 0, 0], ["Ta", "2g", 0, 0, 0.1956], ["Ta", "2g", 0, 0, 0.3995], ["Ru", "1d", 0.5, 0.5, 0.5], ["Ru", "2h", 0.5, 0.5, 0.1072], ["Ru", "2h", 0.5, 0.5, 0.3017]]}}, "notes_on_the_results": {"notes": ["The relaxed crystal is itself among the listed phases, one from OQMD.", "The magnetic order is undecided, since the lowest states are too close to rank with confidence. DFT often gives a metal weak moments that the real one lacks, so this one's may not be real."]}, "run_times": {"relaxation_and_ground_state": ["The learned potential PET-MAD, first guess at the structure, which DFT may not use (10 atoms): 19 s on 4 vCPUs (AMD EPYC).", "r²SCAN single point, 8 runs (10 atoms): from 10 s (324 k-points, light settings) to 64 s (324 k-points, spin-polarised, light settings) on 4 vCPUs (AMD EPYC), summing to 3.1 min.", "r²SCAN single point, 8 runs (spin-polarised): from 11 s (20 atoms, 162 k-points, light settings) to 40 s (20 atoms, 200 k-points, light settings) on 16 vCPUs (AMD EPYC), summing to 3.1 min.", "r²SCAN relaxation, 3 runs (spin-polarised): from 16 s (10 atoms, 576 k-points, 4 steps) to 58 s (20 atoms, 288 k-points, 4 steps) on 16 vCPUs, summing to 1.9 min.", "r²SCAN single point, 5 runs (spin-polarised, light settings): from 31 s (20 atoms, 196 k-points) to 5.8 min (40 atoms, 128 k-points) on 16 vCPUs (AMD EPYC), summing to 9.0 min.", "r²SCAN single point with band energies (10 atoms, 576 k-points, bands at 162 k-points, spin-polarised): 21 s on 16 vCPUs (AMD EPYC).", "r²SCAN single point with density of states (10 atoms, 162 k-points, 1,296-point k-mesh for the density of states, spin-polarised): 11 s on 16 vCPUs (Intel Xeon).", "r²SCAN+SOC single point with density of states (10 atoms, 162 k-points, 1,296-point k-mesh for the density of states): 37 s on 16 vCPUs (Intel Xeon).", "Together these used 4.3 vCPU-hours."]}}